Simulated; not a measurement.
{"fragment": "AlH2(Me-amd)", "formula": "AlC4H11N2", "abbreviations": {"Me-amd": "N,N'-dimethylacetamidinate, C4H9N2"}, "face": "CoAl(110)", "about": "Part of a network of reactions for the thermal atomic layer deposition of CoAl on itself. The slab was cut from the crystal at rev-vdW-DF2's lattice (a = 2.839 Å), and is 6.2 Å thick, with its lowest 50% of atoms held and Al and Co outermost. It's the face that NiAl and RhAl have lowest in rev-vdW-DF2, and its surface energy is 5% above that of CoAl's own lowest, (210), at the middle of the film's range of chemical potentials. In rev-vdW-DF2's tests of this slab with Cl, CO and an adatom, a finer k-mesh than the energies' moved an energy of adsorption by up to 0.02 eV (0.8%), a wider cell (where the site was the same) by 0.006 eV (0.3%), and more held layers by 0.04 eV (1.9%), where the percentages are of those energies' mean size. The clean slab has no moment in rev-vdW-DF2, but r²SCAN+rVV10 has a magnetic state that is 41 meV an atom lower, which isn't used.", "method": "Plane-wave PAW DFT. rev-vdW-DF2 made the structures and vibrations, from starts that learned potentials proposed, and r²SCAN+rVV10, optB88-vdW and RPBE are single points on those structures. optB88-vdW is close kin to rev-vdW-DF2, so their agreement shows little, and RPBE has no dispersion, so it binds large fragments too weakly. A star marks what is adsorbed. Each fragment is alone in its cell on a clean face, where a film that grows is crowded and rough. Energies are electronic, with no zero-point energy unless they say so. The slab is Al32Co32, with its lowest 32 atoms held, in a cell of 0.91 nm² by 25 Å, with a dipole correction. Its k-mesh is 2×2 shifted for structures and 3×3 shifted for energies, which are extrapolated from a Gaussian smearing of 0.2 eV. Each energy had a search for lower electronic states. rev-vdW-DF2's also tested for a magnet, and the other methods have spin only where it found one. Free molecules and solids were relaxed in rev-vdW-DF2 too, in cells and meshes of their own, and each method has one cutoff for them and the slab. Atoms count as bonded within 1.22 times the sum of their covalent radii plus 0.1 Å, and hollows of different stacking aren't told apart. Wavenumbers are with the slab held still, so by the reduced mass the stretch of a bond to one of its atoms is too low, by up to about half where that atom is much the lighter.", "search": "The learned potential PET-MAD relaxed 112 starts, which were made by docking it at random sites. It then tried 96 changes to the lowest. Another learned potential relaxed 144 more starts. DFT relaxed 3 of the proposed structures.", "known_errors": ["Against 9 binding energies of H, O and small molecules on Ru, Rh and Ir, derived from measurements, the mean absolute error was 0.33 eV (29% of the mean size) in rev-vdW-DF2, 0.49 (43%) in r²SCAN+rVV10, 0.33 (29%) in optB88-vdW and 0.29 (25%) in RPBE. In rev-vdW-DF2, all of them were too strong. RPBE's error is mostly that of NH₃ and two alkanes, which it binds too weakly or not at all. In rev-vdW-DF2, 7 differences between them of over 0.2 eV (0.61 on average) were 25% off, and 100% had the right sign. So rev-vdW-DF2 missed our pass mark (0.2 eV and 25%, with differences under 50% off and 85% right in sign). Trends between faces are barely tested. No measured case had a halogen, a precursor or a large ligand, or was on Mo or a compound.", "In all 26 whole reactions that were checked against tabulated enthalpies (of metal halides, carbonyls and RuO₄), all four methods put the way from the gaseous precursor to the film too far uphill, by a mean 1.6 to 1.9 eV a molecule (47% to 57% of the mean size). Their spread doesn't show this error, and how it's shared among the steps is unknown.", "A random 75 early fragments were searched again, about three times as hard and from another seed. In rev-vdW-DF2 that found a state over 0.1 eV lower (3% of a mean formation energy) in 6 of them, by at most 0.8 eV. The larger ones among them had had about 50 to 65 starts on PET-MAD, where later ones have 112."], "first_starts_that_became_something_else_on_PET-MAD": {"AlH(Me-amd)* + H*": 54, "Al(Me-amd)* + 2 H*": 13, "AlH2* + Me-amd*": 2, "AlH* + Me-amd* + H*": 1}, "adsorption_energy_eV": {"reaction": "AlH2(Me-amd)(g) → AlH2(Me-amd)*", "rev-vdW-DF2": -3.72, "r²SCAN+rVV10": -4.25, "optB88-vdW": -3.58, "RPBE": -2.82, "range": "1.43 eV, 40% of their mean size (0.67 eV without RPBE)", "signs": "agree"}, "formation_energy_eV": {"reaction": "Al(solid) + 4 CH4(g) + 2 NH3(g) → AlH2(Me-amd)* + 5.5 H2(g)", "rev-vdW-DF2": 0.39, "r²SCAN+rVV10": 0.51, "optB88-vdW": 0.26, "RPBE": 2.17, "range": "1.91 eV, 229% of their mean size (0.25 eV without RPBE)", "signs": "agree"}, "desorption": {"about": "Whole, by detailed balance with an ideal gas, assuming that every collision sticks with no barrier, on 15 sites a nm². It may react sooner. The adsorbate's atoms vibrate harmonically on a rigid slab, with imaginary modes and those under 50 cm⁻¹ raised to that, which understates the entropy of what is loosely bound.", "°C": [200, 300, 400], "rev-vdW-DF2_zero_point_change_on_adsorbing_eV": 0.01, "free_energy_of_adsorption_at_10_Pa_eV": {"rev-vdW-DF2": [-2.39, -2.13, -1.87], "r²SCAN+rVV10": [-2.93, -2.66, -2.4], "optB88-vdW": [-2.25, -1.99, -1.73], "RPBE": [-1.49, -1.23, -0.97]}, "log10_rate_constant_per_s": {"rev-vdW-DF2": [-21.6, -14.9, -10.2], "r²SCAN+rVV10": [-27.3, -19.6, -14.2], "optB88-vdW": [-20.1, -13.7, -9.1], "RPBE": [-12.0, -7.0, -3.4], "range": [15.3, 12.6, 10.8], "range_without_RPBE": [7.2, 5.9, 5.1]}}, "in_rev-vdW-DF2": {"bonded": "Al to 2 Al and 2 Co; H to 1 Co (×2)", "bonds_to_the_slab_Å": {"Al1–Co(s)": [2.37, 2.37], "Al1–Al(s)": [2.84, 2.85], "H17–Co(s)": [1.54], "H18–Co(s)": [1.54]}, "own_bonds_Å": {"Al1–N6": 1.93, "C2–N6": 1.45, "Al1–C7": 2.35, "N6–C7": 1.34, "C7–C8": 1.5, "Al1–N12": 1.93, "C7–N12": 1.34, "N12–C13": 1.44, "Al1–H17": 1.95, "Al1–H18": 1.95}, "bader_charge_e": 0.48, "bader_charges_e": {"Al1": 2.12, "C2": 0.37, "N6": -1.36, "C7": 0.98, "C8": 0.02, "N12": -1.36, "C13": 0.37}, "work_function_eV": {"clean": 5.0, "with_it": 3.25}, "d_band_centre_of_the_bonded_atoms_when_clean_eV": -0.72, "largest_move_of_a_slab_atom_Å": 0.14, "wavenumbers_cm-1": "21 38 44 64 78 92 117 119 135 153 199 253 255 260 272 280 337 505 561 580 591 681 683 801 939 1012 1065 1087 1107 1127 1141 1257 1348 1386 1404 1423 1424 1439 1442 1445 1448 1497 1517 1751 1757 2888 2894 2932 2941 2953 2999 3001 3007 3057", "poses_and_their_eV_above_it_on_the_structures_mesh": [["Al to 2 Al and 2 Co; H to 1 Co (×2)", 0.0], ["Al to 2 Al and 2 Co; N to 1 Al and 1 Co; H to 1 Co", 0.93]], "structure_Å": "Al1 0.00 0.00 1.83; C2 1.99 -1.41 3.93; H3 2.54 -1.82 3.07; H4 2.70 -0.80 4.51; H5 1.66 -2.26 4.55; N6 0.89 -0.62 3.43; C7 -0.01 0.02 4.18; C8 -0.04 0.06 5.67; H9 0.07 1.10 6.02; H10 -1.01 -0.30 6.04; H11 0.76 -0.55 6.11; N12 -0.91 0.65 3.40; C13 -2.00 1.45 3.90; H14 -1.66 2.31 4.49; H15 -2.57 1.84 3.04; H16 -2.70 0.86 4.52; H17 1.10 1.55 1.40; H18 -1.09 -1.55 1.40; Al(s) 1.70 -1.20 -0.11; Al(s) -1.69 1.20 -0.11; Co(s) -0.82 -1.17 -0.06; Co(s) 0.83 1.16 -0.06"}, "run_times": ["a search for a fragment's poses with the learned potential PET-MAD (82 atoms): 644 s on 16 vCPUs (AMD EPYC).", "relaxations with a learned potential, and not DFT (82 atoms): 33 s on one shared H100.", "rev-vdW-DF2 relaxation of a slab, 4 runs (64 to 82 atoms): 17 to 135 s each on 16 vCPUs (AMD EPYC).", "rev-vdW-DF2 single point on a slab, with a search for lower electronic states, 3 runs (64 to 82 atoms): 11 to 317 s each on 16 vCPUs (AMD EPYC).", "r²SCAN+rVV10 single point on a slab, with a search for lower electronic states, 2 runs (64 to 82 atoms): 66 to 329 s each on 16 vCPUs (AMD EPYC, Intel Xeon).", "optB88-vdW single point on a slab, with a search for lower electronic states, 2 runs (64 to 82 atoms): 23 to 76 s each on 16 vCPUs (AMD EPYC, Intel Xeon).", "RPBE single point on a slab, with a search for lower electronic states, 2 runs (64 to 82 atoms): 18 to 89 s each on 16 vCPUs (AMD EPYC, Intel Xeon).", "rev-vdW-DF2 force constants of an adsorbate by finite differences in the DFT code, 3 runs (82 atoms): 352 to 1,077 s each on 16 vCPUs (AMD EPYC, Intel Xeon)."]}